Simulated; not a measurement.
{"formula": "Hf2ZrNiPd3As4", "space_group": "Pm", "property": "band gap", "method": {"name": "HSE06, without phonons or spin–orbit coupling, but for the values that name the coupling", "program": "dft", "known_error": "In our tests HSE06 closed several narrow gaps, of up to 0.3 eV, and an optical one of 0.75 eV. A zero can also be false where the real crystal has a lower symmetry."}, "structure": {"cell": {"a": 6.55, "b": 3.86, "c": 7.644, "beta": 91.83}, "sites": [["Hf", "1a", 0, 0, 0], ["Hf", "1b", 0.4323, 0.5, 0.4998], ["Zr", "1a", 0.5042, 0, 0.8748], ["Ni", "1b", 0.8147, 0.5, 0.7482], ["Pd", "1a", 0.1094, 0, 0.62], ["Pd", "1a", 0.6031, 0, 0.2586], ["Pd", "1b", 0.3276, 0.5, 0.1291], ["As", "1a", 0.1881, 0, 0.3087], ["As", "1a", 0.7204, 0, 0.5763], ["As", "1b", 0.2048, 0.5, 0.8113], ["As", "1b", 0.7312, 0.5, 0.0588]], "relaxed_in": "r²SCAN", "starting_structure": "a calculated one from the Open Quantum Materials Database"}, "values": {"band_gap_eV": 0.0, "band_gap_with_spin_orbit_eV": 0.0}, "ground_state": {"method": "r²SCAN", "program": "dft", "energy_above_hull_meV_per_atom": 20, "band_gap_eV": 0.0, "band_gap_with_spin_orbit_eV": 0.0, "magnetic_order": "none"}, "notes_on_the_results": {"notes": ["The valence and conduction bands overlap, by at least 0.54 eV.", "When HSE06 is made self-consistent with spin–orbit coupling, any gap is still under 0.05 eV."]}, "run_times": {"this_property": ["HSE06 single point with band energies (11 atoms, 72 k-points, bands at 13 k-points): 51 s on 16 vCPUs (AMD EPYC).", "HSE06+SOC single point with band energies (11 atoms, 72 k-points, bands at 3 k-points): 4.4 min on 32 vCPUs (AMD EPYC).", "Together these used 2.6 vCPU-hours."]}}